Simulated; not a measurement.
{"formula": "Bi2MgPdO6", "space_group": "P2_1/c", "property": "band gap under pressure", "method": {"name": "r²SCAN, from cells of slightly less and more volume with the shape and atoms relaxed, at 0 K", "program": "dft", "known_error": "In our tests of r²SCAN on nine mostly stiff crystals without moments, the gap's dE/d ln V was on average 1.0 eV from the measured one and its dE/dP 7 meV per GPa, though a soft crystal's error per GPa can be many times that."}, "notes": ["The slopes leave out spin–orbit coupling, which can change them.", "The remaining notes are on the crystal's structure and ground state.", "In our tests on compounds of Rh, Ir, Pd, Pt or Au with oxygen or a halogen, the gap in r²SCAN was typically 30 to 50% narrower than HSE06's, which may itself be too wide."], "caution": "Some of these results are doubtful; see the notes after them.", "structure": {"cell": {"a": 5.467, "b": 5.778, "c": 9.489, "beta": 124.11}, "sites": [["Bi", "4e", 0.2367, 0.0657, 0.7298], ["Mg", "2a", 0, 0, 0], ["Pd", "2d", 0.5, 0, 0.5], ["O", "4e", 0.1633, 0.0389, 0.2562], ["O", "4e", 0.2103, 0.6817, 0.0243], ["O", "4e", 0.3505, 0.223, 0.0604]], "relaxed_in": "r²SCAN", "starting_structure": "a calculated one from the Alexandria database"}, "values": {"gap_slope_with_pressure_meV_per_GPa": 7.0, "gap_slope_with_log_volume_eV": -0.68, "least_direct_gap_slope_with_log_volume_eV": 0.18, "hydrostatic_bulk_modulus_GPa": 97.6}, "ground_state": {"method": "r²SCAN", "program": "dft", "energy_above_hull_meV_per_atom": 23, "band_gap_eV": 1.24, "band_gap_with_spin_orbit_eV": 1.19, "magnetic_order": "none"}, "notes_on_the_results": {"notes": ["With 2% less and more volume (steps of 0.02 in ln V), and the shape and atoms relaxed, the pressure changes by +2.05 and −1.85 GPa, which is a bulk modulus of 97.6 GPa. Each 1% of volume changes a by 0.31%, b by 0.35% and c by 0.29%, and the angles too.", "The r²SCAN gap changes by +11 meV when squeezed and by −17 meV when stretched, so dE/d ln V is −0.68 eV and dE/dP is 7.0 meV per GPa.", "The least direct gap changes by −4 meV when squeezed and by +4 meV when stretched, so its dE/d ln V is 0.18 eV and its dE/dP is −1.8 meV per GPa.", "A slope of under 1 eV in the volume is within the method's error, so even its sign is unsure."]}, "run_times": {"this_property": ["r²SCAN relaxation in a fixed cell, 9 runs (20 atoms, 160 k-points): from 17 s (2 steps) to 35 s (5 steps) on 16 vCPUs (AMD EPYC), summing to 3.9 min.", "r²SCAN single point with band energies, 3 runs (20 atoms, 36 k-points, bands at 55 k-points): 8 to 9 s each on 16 vCPUs (AMD EPYC), summing to 25 s.", "Together these used 69 vCPU-minutes."]}}